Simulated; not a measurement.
{"formula": "VCrC", "space_group": "P3m1", "property": "magnetocrystalline anisotropy and orbital moments", "method": {"name": "r²SCAN with spin–orbit coupling, in the projected form, by second variation, summed by tetrahedra", "program": "dft", "known_error": "On 20 ferromagnetic metals in our tests, given their measured structures and orders, it had the measured easy direction for 16 and the anisotropy constant within a factor of two for 10, but another order can reverse its sign. r²SCAN has no unique form for spins that can tilt. On 60 random magnets with small cells, in the DFT code but with smearing, older PAW data and coarser k-meshes, the spin–orbit part in its multicollinear form, which we trust less, differed from the projected form's by a median of 21%, and had the other sign for 6. In the projected form, second variation came within 10% of self-consistent runs for 56 of the 58 of those that had both."}, "notes": ["The anisotropy is for 0 K, and includes the dipolar energy. We haven't tested the orbital moments against measurements.", "The remaining notes are on the crystal's structure and ground state.", "r²SCAN puts the magnetic metals Cr, Fe and Co too low in energy beside many of their compounds, so one that has been made can seem unstable, most of all where that element is among its competing phases.", "r²SCAN can give a metal moments that are too large, or that the real one lacks, and can choose the wrong order."], "caution": "The crystal's structure or ground state is in some doubt; see the notes after the results.", "structure": {"cell": {"a": 2.857, "c": 4.352}, "sites": [["V", "1a", 0, 0, 0], ["Cr", "1b", "1/3", "2/3", 0.4933], ["C", "1c", "2/3", "1/3", 0.7383]], "relaxed_in": "r²SCAN", "starting_structure": "a calculated one from the Alexandria database"}, "values": {"anisotropy_constant_MJ_per_m3": 0.05, "anisotropy_energy_meV_per_magnetic_atom": 0.0096, "easy_axis": "[0.50 1 0.21]", "hard_axis": "a", "direction_is_clear_of_the_k_point_error": true, "orbital_moments_μB": {"spins along [0.50 1 0.21]": {"V": -0.004, "Cr": 0.0}, "spins along [1 2 −3]": {"V": 0.0, "Cr": -0.003}}}, "ground_state": {"method": "r²SCAN", "program": "dft", "energy_above_hull_meV_per_atom": 155, "magnetic_order": "antiferromagnetic"}, "notes_on_the_results": {"notes": ["In the calculated order, spins are opposed in 2/3 of the Cr–Cr pairs at 2.86 Å. The real crystal's pattern can be another.", "Spin–orbit coupling is added to the collinear state by second variation. In r²SCAN the spin moments within atomic spheres are V ±0.13, Cr ±0.77 μB.", "The easiest direction is [0.50 1 0.21]. Spins along [1 2 −3] cost 0.0096 meV per magnetic atom more, and along a, the hardest, 0.0132. The barrier between the first two is K = 0.050 MJ/m³, to within about 0.004 from the k-points and how they are summed. The order has less symmetry than the crystal, and this is for the domain whose spins are reversed by the shortest step along [110] and kept by that along a.", "In meV per magnetic atom, the energy along [1 2 −3] less that along [0.50 1 0.21] is made of +0.0105 from spin–orbit coupling in second variation with smearing, +0.0004 from removing the smearing and −0.0013 from the dipolar fields between the atoms (without a sample's shape). Half the change in each element's spin–orbit energy is V +0.0076, Cr +0.0026, C +0.0001. That splits what two elements cause together equally between them, and would add up to the first part if second order were exact.", "Orbital moments are means over a site's atoms, projected on orthogonalised (Löwdin) atomic orbitals, in second variation, and positive where parallel to the atom's spin.", "The dipolar part is summed over the spin density of the run without spin–orbit coupling. It leaves out each atom's field on itself, taking an atom to be all the points that lie nearest to it. With touching spheres as the atoms, it would be −0.0006 meV per magnetic atom, in place of −0.0013.", "In its projected form, r²SCAN sees the spin density only along the direction that is being tested, so a tilt of the spins away from that direction has no exchange field.", "The finest k-mesh has 6,400 points. The directions' energies are summed on it by tetrahedra, which have no smearing but converge more slowly with the k-mesh. The density, the spin and orbital moments and the elements' shares have a Gaussian smearing of 0.1 eV. The PAW data and the cutoff, of 528 eV, are the defaults of the DFT code.", "The remaining notes are on the crystal's structure and ground state.", "Another structure of this formula, one from the Materials Project in space group P2_12_12, lies 26 meV per atom below the crystal.", "In its magnetic order, a distortion strains the crystal by up to 0.3%, which is averaged out in the structure that is given."]}, "run_times": {"this_property": ["r²SCAN single point (6 atoms, 800 k-points, spin-polarised): 26 s on 4 vCPUs (Intel Xeon).", "NumPy and SciPy, dipolar sum over the spin density: 2 s on 4 vCPUs (Intel Xeon).", "r²SCAN single point with force-theorem magnetic anisotropy, continued from the converged state (6 atoms, 800 k-points, 6,400-point k-mesh for the non-self-consistent bands, spin-polarised): 6.5 min on 4 vCPUs (Intel Xeon).", "Together these used 28 vCPU-minutes."]}}